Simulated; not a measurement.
{"formula": "ScO", "space_group": "Pmmn", "property": "electric field gradients and quadrupole couplings", "method": {"name": "r²SCAN", "program": "dft", "known_error": "In our tests on 74 crystals, 83 quadrupole couplings of various elements lay typically 10% from the measured ones, and within 25% four times in five, though small ones can be far off."}, "notes": ["The gradients are for atoms at rest. Vzz is the tensor's principal value of largest size. A coupling is the size of eQVzz/h, for the isotope's tabulated quadrupole moment Q (Stone, IAEA, INDC(NDS)-0833, 2021). A site's number counts its element's sites in the structure's order."], "caution": "Some of these results are doubtful; see the notes after them.", "structure": {"origin_choice": 2, "cell": {"a": 3.446, "b": 10.207, "c": 4.911}, "sites": [["Sc", "2a", 0.25, 0.25, 0.1835], ["Sc", "4e", 0.25, 0.5732, 0.273], ["O", "2b", 0.25, 0.75, 0.0457], ["O", "4e", 0.25, 0.1079, 0.49]], "relaxed_in": "r²SCAN", "starting_structure": "a calculated one from the Alexandria database"}, "values": {"sites": {"Sc1": {"Vzz_1e21_V_per_m2": -1.59, "asymmetry": 0.56, "Vzz_axis": "along c", "isotope": "45Sc", "quadrupole_coupling_size_MHz": 8.44, "highest_NQR_line_MHz": 1.75}, "Sc2": {"Vzz_1e21_V_per_m2": 2.47, "asymmetry": 0.91, "Vzz_axis": "at 61° to its shortest bond (to O)", "isotope": "45Sc", "quadrupole_coupling_size_MHz": 13.1, "highest_NQR_line_MHz": 2.56}, "O1": {"Vzz_1e21_V_per_m2": 1.02, "asymmetry": 0.68, "isotope": "17O", "quadrupole_coupling_size_MHz": 0.631, "highest_NQR_line_MHz": 0.176}, "O2": {"Vzz_1e21_V_per_m2": -1.53, "asymmetry": 0.2, "isotope": "17O", "quadrupole_coupling_size_MHz": 0.945, "highest_NQR_line_MHz": 0.281}}}, "ground_state": {"method": "r²SCAN", "program": "dft", "energy_above_hull_meV_per_atom": 76, "magnetic_order": "none"}, "notes_on_the_results": {"notes": ["At O1 and O2, a coarser mesh of k-points may change the gradient by up to a quarter, or by 0.04 × 10²¹ V/m² where it is small.", "Where the asymmetry is near 1, Vzz's sign and axis say little."]}, "run_times": {"this_property": ["r²SCAN single point with electric field gradients, 2 runs (12 atoms): 8 s (528 k-points) and 11 s (1,100 k-points) on 16 vCPUs (AMD EPYC)."]}}